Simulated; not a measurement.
{"formula": "Tl3AlCr2Se6", "space_group": "C2/m", "property": "plasma frequency and Fermi velocity", "method": {"name": "r²SCAN", "program": "The DFT code and BoltzTraP2 26.3.1", "known_error": "In our tests on 28 metals, its plasma frequencies missed the measured ones by 13% in the median and were mostly too high, most of all in the magnets Fe and FeSn, at 1.7 and 2.6 times the measured."}, "notes": ["BoltzTraP2 interpolated the bands from 546 irreducible k-points. The sums over the Fermi surface are at 300 K, without spin–orbit coupling. The plasma frequency is Drude's, unscreened. All electrons are taken to have one mean free path λ, which isn't calculated. Correlations that make electrons heavier are left out.", "These are the figures of the magnetic order that is given, and can change much with that order.", "The remaining notes are on the crystal's structure and ground state.", "r²SCAN can give a metal moments that are too large, or that the real one lacks, and can choose the wrong order."], "caution": "Some of these results are doubtful; see the notes after them.", "structure": {"cell": {"a": 6.563, "b": 11.372, "c": 7.939, "beta": 106.02}, "sites": [["Tl", "2a", 0, 0, 0], ["Tl", "4g", 0, 0.334, 0], ["Al", "2d", 0, 0.5, 0.5], ["Cr", "4h", 0, 0.1666, 0.5], ["Se", "4i", 0.2269, 0, 0.6781], ["Se", "8j", 0.226, 0.3337, 0.679]], "relaxed_in": "r²SCAN", "starting_structure": "a calculated one from the Alexandria database"}, "values": {"plasma_frequency_eV": 0.59, "rms_fermi_velocity_1e5_m_per_s": 2.67, "resistivity_times_mean_free_path_1e-16_ohm_m2": 419, "lowest_plasma_frequency_eV": 0.37, "highest_plasma_frequency_eV": 0.79, "resistivity_times_mean_free_path_along_best_axis_1e-16_ohm_m2": 258, "resistivity_times_mean_free_path_along_worst_axis_1e-16_ohm_m2": 877, "spin_polarisation_of_current_percent": 66}, "ground_state": {"method": "r²SCAN", "program": "dft", "energy_above_hull_meV_per_atom": 36, "magnetic_order": "ferromagnetic", "kind_of_order_is_decided_in_this_method": false}, "notes_on_the_results": {"notes": ["The plasma frequency is 0.79 eV along c, 0.53 normal to the bc plane and 0.37 along b, with a root mean square of 0.59.", "The resistivity times λ is 258 × 10⁻¹⁶ Ω m² at 12° from c, 468 at 12° from the normal to the bc plane and 877 along b, with a harmonic mean of 419.", "The mean plasma frequency is 0.54 eV for the majority spin and 0.24 eV for the minority spin, which add in squares. In these sums the two spins have 0.04 and 0.01 states per eV and atom, with root-mean-square velocities of 2.61 and 2.99 × 10⁵ m/s. With one relaxation time, the current's spin polarisation is 66%, in favour of the majority spin.", "In this method it has few carriers, whose number rests on a slight overlap of the bands, so these figures are only rough.", "The remaining notes are on the crystal's structure and ground state.", "The magnetic order is undecided, since the lowest states are too close to rank with confidence.", "The ground state's bands, in r²SCAN, touch or overlap only slightly, and that functional can close a real gap.", "Spin–orbit coupling takes the ground state's density of states at the Fermi level from 0.04 to 0.07 per eV per atom."]}, "run_times": {"this_property": ["r²SCAN single point with band energies, 5 runs (12 atoms, 384 k-points, spin-polarised): from 44 s (bands at 77 k-points) to 2.2 min (bands at 320 k-points) on 16 vCPUs (Intel Xeon), summing to 7.4 min.", "BoltzTraP2, band interpolation and Boltzmann transport, 3 runs (12 atoms, 5 bands): from 3 s (77 irreducible k-points) to 4 s (546 irreducible k-points) on 4 vCPUs (AMD EPYC), summing to 10 s.", "Together these used 2.0 vCPU-hours."]}}